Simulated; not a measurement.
{"formula": "GaAl7N8", "space_group": "Cm", "property": "a dopant's or impurity's charge states, levels and formation energy", "of": {"defect": "In on Al's site", "site": ["Al", "2a", 0.5827, 0, 0.666]}, "series": ["Guests on Al's site in GaAl7N8 (Cm)", "In on Al's site in different crystals"], "results": {"r²SCAN": {"method": {"name": "r²SCAN supercell at one k-point, searched from several starting structures in PBEsol, corrected for its size, and set against HSE06's band edges, with the energies of the states that are stable or nearly so from a larger supercell of 128 atoms", "program": "VASP 6.6.1 for the supercells and the alignment of the band edges, and our DFT code for the host's permittivities, gap in HSE06 and competing phases, with our own scripts for the search, the relaxations and the size correction", "known_error": "As it's run here, against 16 measured levels of s and p elements on a site (12 in Si or Ge), this method was 0.09 eV off on average, or 7% of the gap (34% at worst), where guessing mid-gap is 31% off. That passed our mark. It gave no value for 2 more. The tests of the method as it's run here weren't blind: the calculation, and our rules for which values count, were refined after results on those cases had been seen, though nothing was fitted to them. Formation energies were checked only for 8 interstitial 3d metals in Si, and were 0.43 eV (16%) from measured ones on average, and mostly too low.", "formation_energies": "They are VASP's, all lowered by 0.08 eV, which is our DFT code's difference from it on single points at a charge of 0, each with its own elements. That is because VASP's PAW files here are lighter."}, "values": {"host_band_gap_in_HSE06_eV": 5.23, "stable_charges": [0], "transition_levels": [], "formation_energy_with_fermi_level_at_valence_band_top_eV": {"0": 1.41, "-1": 7.1, "-2": 12.36}, "formation_energy_with_fermi_level_in_mid_gap_eV": 1.41, "growth_for_these_energies": {"favours_the_defect": "most", "chemical_potentials_from_elements_at_0_K_eV": {"In": 0.0, "Al": -2.23}, "in_equilibrium_with": ["elemental In", "N₂ gas at 1000 K and 1 bar", "solid AlN from the Materials Project"]}}, "bader_charges": {"method": "Bader's partition of r²SCAN's density in our DFT code, on VASP's structures and spins, in units of e. They are usually much smaller than formal charges.", "by_the_cell's_charge": {"0": {"guest": 1.57, "atom_that_it_replaces": 2.5, "nearest_neighbours": [{"element": "N", "count": 4, "mean_charge": -2.23, "in_the_perfect_crystal": -2.45}]}}}, "second_code": {"method": "Our DFT code repeated the stable states in r²SCAN as single points on VASP's structures and spins, with its own PAW files and its own energies of the elements. It then searched each for a lower electronic state, with the spin free and the atoms held. The structures, the band edges, any change in a larger supercell and any hydrogen-like estimate are taken from the first calculation, so those aren't checked.", "formation_energy_from_the_elements_in_mid_gap": {"VASP_eV": 3.71, "dft_eV": 3.64, "difference_as_percent": -2.1}, "search_by_charge": {"0": "It found no state more than 0.05 eV lower."}}}, "HSE06": {"method": {"name": "HSE06 supercell at one k-point, with the atoms relaxed from where r²SCAN left them after a search in PBEsol, and corrected for its size, with r²SCAN's changes of energy in a larger supercell of 128 atoms", "program": "Our DFT code, after the semilocal runs in VASP 6.6.1, with our own scripts for the search, the relaxations and the size correction", "known_error": "As it's run here, against 18 measured levels of s and p elements on a site (13 in Si or Ge), this method was 0.08 eV off on average, or 9% of the gap (36% at worst), and mostly too high, where guessing mid-gap is 32% off. That passed our mark. The tests of the method as it's run here weren't blind: the calculation, and our rules for which values count, were refined after results on those cases had been seen, though nothing was fitted to them."}, "values": {"host_band_gap_eV": 5.23, "stable_charges": [0], "transition_levels": []}}, "DD-RSH-CAM": {"method": {"name": "DD-RSH-CAM supercell at one k-point, with the atoms relaxed from where r²SCAN left them after a search in PBEsol, and corrected for its size, with r²SCAN's changes of energy in a larger supercell of 128 atoms", "program": "Our DFT code, after the semilocal runs in VASP 6.6.1, with our own scripts for the search, the relaxations and the size correction", "known_error": "As it's run here, against 16 measured levels of s and p elements on a site (13 in Si or Ge), this method was 0.10 eV off on average, or 10% of the gap (42% at worst), and mostly too high, where guessing mid-gap is 31% off. That passed our mark. It gave no value for 2 more. The tests of the method as it's run here weren't blind: the calculation, and our rules for which values count, were refined after results on those cases had been seen, though nothing was fitted to them."}, "values": {"host_band_gap_eV": 5.99, "stable_charges": [0], "transition_levels": []}}}, "agreement": "The functionals r²SCAN, HSE06 and DD-RSH-CAM agree that this defect stays neutral, with no donor or acceptor level. These results aren't independent: the hybrids start from r²SCAN's structures and spins, or from each other's, and try no other charge, and r²SCAN takes HSE06's band edges.", "formation_energy_from_the_elements_in_mid_gap": {"about": "The guest comes from its element at 0 K, and any atom that it replaces returns to its own, so no compound limits their chemical potentials. The Fermi level is in the middle of HSE06's gap, and each method has its own lowest charge there. The elements have r²SCAN's structures and magnetic orders in each method, but for weak moments and moves worth under 0.05 eV, and any change that r²SCAN found in a larger supercell is added in each. Unless it's noted otherwise, the r²SCAN and rev-vdW-DF2 values are VASP's, shifted by our DFT code's difference from it on single points in r²SCAN. The HSE06 value comes from the same code and supercells as its levels, with no dispersion forces. The rev-vdW-DF2 value comes from single points in VASP on r²SCAN's structures and spins, at each charge within 0.5 eV of the lowest in r²SCAN. HSE06's and rev-vdW-DF2's formation energies haven't been checked against measurements.", "r²SCAN": {"program": "VASP, shifted towards our DFT code", "charge": 0, "energy_eV": 3.64}, "HSE06": {"program": "our DFT code", "charge": 0, "energy_eV": 3.69, "by_charge_with_fermi_level_at_valence_band_top_eV": {"0": 3.69}}, "rev-vdW-DF2": {"program": "VASP, shifted towards our DFT code", "charge": 0, "energy_eV": 3.79}, "agreement": {"on_the_sign": "they agree", "spread_eV": 0.15, "spread_as_percent_of_the_mean_size": 4}}, "explaining_quantities": {"about": "These are for the first supercell, and the charges that came out stable, except those whose energy is only an estimate. Each functional relaxes from the last one's structure, and stops once it's predicted to gain under 8 meV more (16 in r²SCAN, after its first step), so distances may be a few hundredths of an Å off its own minimum, or still the last one's. One k-point can split bonds that should be equal, by as much as 6% for a soft centre in a narrow gap, and so a splitting of that size doesn't show a real distortion. A guest's move off its site may be false too. Orbitals are Kohn–Sham ones at the supercell's one k-point, which misses the band edges, and count from that functional's own valence-band top with no correction for the cell's charge, so they aren't transition levels. The nearest atoms needn't all be bonded.", "host_band_edges_on_r²SCAN's_structure_with_the_mean_potentials_aligned": {"r²SCAN": {"valence_band_top_eV": 0.0, "conduction_band_bottom_eV": 4.48}, "HSE06": {"valence_band_top_eV": -0.63, "conduction_band_bottom_eV": 4.59}}, "host_static_permittivity_in_r²SCAN_principal_values": [8.0, 8.0, 9.3], "r²SCAN": {"moments_and_shares": "within VASP's atomic spheres", "nearest_atoms_of_the_replaced_atom_Å": {"N": [1.89, 1.89, 1.89, 1.91]}, "by_charge": {"0": {"nearest_atoms_Å": {"N": [2.08, 2.08, 2.08, 2.11]}, "guest_off_its_site_Å": 0.0, "largest_move_of_a_host_atom_Å": 0.2, "the_cell's_moment_μB": 0, "highest_filled_orbital": {"eV": -0.1, "percent_on_the_guest": 2}, "lowest_empty_orbital": {"eV": 5.16, "percent_on_the_guest": 11}}}}, "HSE06": {"moments_and_shares": "Hirshfeld's and Voronoi's, in our DFT code", "nearest_atoms_of_the_replaced_atom_Å": {"N": [1.89, 1.89, 1.89, 1.91]}, "by_charge": {"0": {"nearest_atoms_Å": {"N": [2.09, 2.1, 2.1, 2.11]}, "guest_off_its_site_Å": 0.01, "largest_move_of_a_host_atom_Å": 0.22, "the_cell's_moment_μB": 0, "highest_filled_orbital": {"eV": -0.12, "percent_on_the_guest": 1}, "lowest_empty_orbital": {"eV": 5.92, "percent_on_the_guest": 10}}}}, "DD-RSH-CAM": {"moments_and_shares": "Hirshfeld's and Voronoi's, in our DFT code", "nearest_atoms_of_the_replaced_atom_Å": {"N": [1.89, 1.89, 1.89, 1.91]}, "by_charge": {"0": {"nearest_atoms_Å": {"N": [2.09, 2.09, 2.09, 2.11]}, "guest_off_its_site_Å": 0.0, "largest_move_of_a_host_atom_Å": 0.21, "the_cell's_moment_μB": 0, "highest_filled_orbital": {"eV": -0.13, "percent_on_the_guest": 1}, "lowest_empty_orbital": {"eV": 6.79, "percent_on_the_guest": 8}}}}}, "structure": {"host": {"relaxed_in": "r²SCAN", "relaxed_by": "our DFT code", "cell": {"a": 10.019, "b": 6.231, "c": 7.364, "beta": 132.87}, "sites": [["Ga", "2a", 0, 0, 0], ["Al", "2a", 0.0854, 0, 0.6667], ["Al", "2a", 0.5012, 0, 0.0005], ["Al", "2a", 0.5827, 0, 0.666], ["Al", "4b", 0.2511, 0.2502, 0.5008], ["Al", "4b", 0.3348, 0.2494, 0.1681], ["N", "2a", 0.3109, 0, 0.0007], ["N", "2a", 0.3929, 0, 0.6667], ["N", "2a", 0.8052, 0, 1], ["N", "2a", 0.8928, 0, 0.6602], ["N", "4b", 0.0613, 0.2506, 0.5008], ["N", "4b", 0.1471, 0.2548, 0.1709]], "starting_structure": "an ordered model of a disordered alloy, made by putting other elements into a structure from the Materials Project or the Crystallography Open Database and relaxing it with the learned potential PET-OMat"}, "defect_in_r²SCAN": {"supercell_vectors_Å": [[-5.009, -6.231, -5.396], [5.009, -6.231, 5.396], [-5.01, -6.231, 5.398]], "the_16_nearest_atoms_from_the_guest_by_charge_Å": {"0": [["N", 0.62, 0.0, 1.98], ["N", 0.68, 1.71, -0.98], ["N", 0.68, -1.71, -0.98], ["N", -2.11, 0.0, 0.01], ["N", 3.11, 0.0, -0.04], ["Al", -2.55, 1.58, -0.9], ["Al", -2.55, -1.58, -0.9], ["Al", -2.54, 0.0, 1.83], ["Al", 2.55, 1.58, -0.91], ["Al", 2.55, -1.58, -0.91], ["Ga", 2.55, 0.0, 1.83], ["Al", 0.01, 1.58, -2.72], ["Al", 0.01, -1.58, -2.72], ["Al", 0.03, 3.15, -0.01], ["Al", 0.03, -3.15, -0.01], ["Al", 0.01, 1.58, 2.75]]}}}, "notes": {"on all the methods": ["Charges from +2 to −4 were calculated, in a supercell of 64 atoms whose images lie 9.6 Å apart. There, at one mean-value k-point, away from Γ, VASP relaxed 144 defect structures with PBEsol, and then, with r²SCAN, the best at each charge that the defect held. A relaxation stops, often at its first step in the second functional, once it is predicted to gain under 4 meV more in the first or 8 meV in the second (16 after its first step), and that gain is counted. One that runs out of steps may have up to 50 meV left. The size correction (after Kumagai and Oba) uses a static permittivity of 8.0 to 9.3 by axis. Of the structures in PBEsol, 12 began from random distortions on the reported site, at charges of 0, −1 and −2. Where PBEsol left other forms near the best there, the lowest few were relaxed in r²SCAN too. Last, seven in PBEsol began from the best structure of a nearby charge. That stage found no clearly lower state that is counted. Each of three sites of Al had its own search through the charges. The numbers here are for the site Al3, on which the defect costs least in r²SCAN, to within 0.1 eV, in mid-gap. Of the five sites that Al has, only three were calculated.", "The levels on the other sites are only for information, and are from r²SCAN's energies in the first supercell, counted from HSE06's valence-band top. On Al5 it costs 0.03 eV more in mid-gap, and has no level in the gap. On Al4 it costs 0.10 eV more in mid-gap, and has no level in the gap.", "An electron that might trap itself beside it wasn't sought.", "Only the nearest neighbours are listed, so longer bonds may be left out.", "An element's sites are numbered in the order in which the structure lists them.", "Every value leaves out spin–orbit coupling, which in r²SCAN hardly changes the host's gap.", "The host was relaxed with its symmetry kept. On a coarser k-mesh that both codes took, VASP's gap with the supercell's PAW files differs from our DFT code's in HSE06 by −0.008 eV (−0.2%), and in DD-RSH-CAM by −0.045 eV (−0.7%). The conduction-band bottom is set by our DFT code's gap, so depths below it from VASP's cells would change by as much against VASP's own.", "DD-RSH-CAM's share of exact exchange comes from the electronic permittivity in r²SCAN, and wasn't made self-consistent. Fitted to the screening in the random-phase approximation on r²SCAN's bands, its inverse range is 1.44 Å⁻¹.", "The search can still miss a lower structure. In 91 settled defects of a random sample, twelve further random starting structures at each charge that they held lowered the least energy at some Fermi level by over 0.1 eV in 11, in r²SCAN's first supercell. The median of those falls was 0.4 eV (17% of the gap), and the largest 1.9 eV. Counting unstable charges too, 27 of 424 states fell by over 0.1 eV. This record's values include no such further random structures.", "To scale any error here, 0.1 eV is 1.9% of this crystal's gap in HSE06. The tests and other runs of ours that the methods' notes cite mostly used earlier builds of the programs."], "on r²SCAN": ["Aligned by the mean electrostatic potential, HSE06's valence-band top lies 0.63 eV below r²SCAN's, and its conduction-band bottom 0.11 eV above r²SCAN's, whose gap is 4.48 eV with the supercell's settings. Unless it is said below, a deep level stays put while those edges move, so its depth changes by that edge's shift.", "With r²SCAN, VASP also relaxed the states that are stable or nearly so in a larger supercell, of 128 atoms whose images lie 11.8 Å apart, and corrected them likewise. That changed their energies by 0.00 eV at 0. The results include those changes, while the structures are the first cell's. Any other charge takes the change of the nearest one that was repeated. Counting from the valence-band top, the first cell alone gave no level in the gap.", "The defect is neutral at every Fermi level, with no level in the gap. No negative state was found to be stable in the gap (though the crossing (0/−1) lies only 0.46 eV inside the conduction band).", "At a charge of 0, it has 4 N at 2.08 to 2.11 Å, where Al had 4 N at 1.89 Å.", "At a charge of −2 it or the atoms near it can rearrange, but the best such structure that was found misses being stable by 0.49 eV where it comes nearest: it has 3 N at 2.21 to 2.24 Å, where Al had 4 N at 1.89 Å (of which 1 N is now 2.72 Å away), and one N atom has moved 0.9 Å away from the defect's site.", "These energies put the crystal 2 meV per atom above its competing phases of other formulas, which is within the functional's error, so it is taken as level with them, which narrows the chemical potentials' range or fixes them.", "With the Fermi level at the valence-band top, the formation energy is 4.53 eV at a charge of +2, 18.99 eV at −3 and 25.73 eV at −4. By these runs those charges are never stable, and in a larger cell the defect may not keep them.", "N₂ is taken as no richer than at 1000 K and 1 bar, and all else is at 0 K.", "HSE06 often makes so wide a gap too narrow, by a few tenths of an eV or, in the widest, by over 2 eV, so levels may lie further from one edge or both than is given, and one just inside the true gap may be missed. The edges' error also passes into the formation energies of charged states, and of those with a shallow or localised carrier.", "The chemical potentials rest on energies at 0 K in r²SCAN, by our DFT code, of the elements, the host and any competing phases, each relaxed within its symmetry and searched for lower magnetic states in small cells. Those phases were picked from lists of known and predicted crystals by earlier calculations and learned potentials' estimates, so one may have been missed. Unmeasured cells that seem to be only the host with a little of the guest weren't counted."], "on HSE06": ["Our DFT code then relaxed the perfect cell and six of the defect's structures in HSE06, on the same lattice. The perfect cell's atoms moved by up to 0.01 Å, which gained 0.01 eV, and the defect's structures were given the same moves beforehand. The valence-band top and the gap of 5.23 eV are HSE06's by our DFT code for the crystal's own cell, whose atoms were relaxed likewise, but on a k-mesh and with its symmetry kept. That hardly changed the gap.", "At each structure's end our DFT code searched for a lower electronic state, with the net spin free. The atoms were held in that search, so it can miss a state that is lower only once they have moved. For the states that count it found none more than 0.03 eV lower.", "With r²SCAN, VASP also relaxed the states that are stable or nearly so in a larger supercell, of 128 atoms whose images lie 11.8 Å apart, and corrected them likewise. That changed their energies by 0.00 eV at 0. HSE06 wasn't run in that cell, and its energies at those charges are given the same changes. Any other charge takes the change of the nearest one that was repeated.", "The defect is neutral at every Fermi level, with no level found in the gap. No positive state was found to be stable in the gap. No negative state was found to be stable in the gap (though the crossing (0/−2) lies only 0.17 eV inside the conduction band).", "Counting from the valence-band top, the study from r²SCAN's energies, in the same gap, has no level in the gap.", "At a charge of 0, it has 4 N at 2.10 Å, where Al had 4 N at 1.90 Å.", "At a charge of −2 it can rearrange, but the best such structure that was found misses being stable by 0.34 eV where it comes nearest: it has 3 N at 2.22 Å, where Al had 4 N at 1.90 Å (of which 1 N is now 2.74 Å away), and one N atom has moved 0.9 Å away from the defect's site.", "The defect's own relaxation in HSE06 gained 0.01 eV at +2, 0.01 eV at 0, 0.02 eV at −1, 0.01 eV at −2, 0.02 eV at −3 and 0.02 eV at −4.", "HSE06 often makes so wide a gap too narrow, by a few tenths of an eV or, in the widest, by over 2 eV, so levels may lie further from one edge or both than is given, and one just inside the true gap may be missed."], "on DD-RSH-CAM": ["Our DFT code then relaxed the perfect cell and six of the defect's structures in DD-RSH-CAM, on the same lattice. The perfect cell's atoms moved by up to 0.01 Å, which gained 0.00 eV, and the defect's structures were given the same moves beforehand. The valence-band top and the gap of 5.99 eV are DD-RSH-CAM's by our DFT code for the crystal's own cell, whose atoms were relaxed likewise, but on a k-mesh and with its symmetry kept. That hardly changed the gap. DD-RSH-CAM's share of exact exchange falls from 100% at short range to 23% at long range, which is the inverse of the crystal's electronic permittivity, and is half way between at 0.3 Å.", "At each structure's end our DFT code searched for a lower electronic state, with the net spin free. The atoms were held in that search, so it can miss a state that is lower only once they have moved. For the states that count it found none more than 0.03 eV lower.", "With r²SCAN, VASP also relaxed the states that are stable or nearly so in a larger supercell, of 128 atoms whose images lie 11.8 Å apart, and corrected them likewise. That changed their energies by 0.00 eV at 0. DD-RSH-CAM wasn't run in that cell, and its energies at those charges are given the same changes. Any other charge takes the change of the nearest one that was repeated.", "The defect is neutral at every Fermi level, with no level found in the gap. No positive state was found to be stable in the gap. No negative state was found to be stable in the gap (though the crossing (0/−2) lies only 0.02 eV inside the conduction band).", "Counting from the valence-band top, the study from r²SCAN's energies, in HSE06's gap of 5.2 eV, has no level in the gap.", "At a charge of 0, it has 4 N at 2.09 to 2.11 Å, where Al had 4 N at 1.90 Å.", "At a charge of −2 it can rearrange, but the best such structure that was found misses being stable by 0.05 eV where it comes nearest: it has 3 N at 2.22 Å, where Al had 4 N at 1.90 Å (of which 1 N is now 2.76 Å away), and one N atom has moved 0.9 Å away from the defect's site.", "The defect's own relaxation in DD-RSH-CAM gained 0.03 eV at +2, 0.01 eV at 0, 0.03 eV at −1, 0.02 eV at −2, 0.03 eV at −3 and 0.03 eV at −4."]}, "run_times": ["HSE06 single point, with a search for lower states, in our DFT code (64 atoms): 99 s on 8 vCPUs (AMD EPYC).", "HSE06 relaxation, with a search for lower states, in our DFT code, 7 runs (64 atoms): 53 to 386 s each on 8 vCPUs (AMD EPYC).", "HSE06 band edges of the host in our DFT code (16 atoms): 16 s on 16 vCPUs (AMD EPYC).", "HSE06 relaxation of the host's own cell in our DFT code (16 atoms): 155 s on 8 vCPUs (Intel Xeon).", "HSE06 band edges of the host in our DFT code (16 atoms): 84 s on 8 vCPUs (Intel Xeon).", "DD-RSH-CAM single point, with a search for lower states, in our DFT code (64 atoms): 124 s on 8 vCPUs (AMD EPYC).", "DD-RSH-CAM relaxation, with a search for lower states, in our DFT code, 7 runs (64 atoms): 70 to 453 s each on 8 vCPUs (AMD EPYC).", "DD-RSH-CAM band edges of the host in our DFT code (16 atoms): 28 s on 16 vCPUs (AMD EPYC).", "DD-RSH-CAM relaxation of the host's own cell in our DFT code (16 atoms): 94 s on 8 vCPUs (AMD EPYC).", "DD-RSH-CAM band edges of the host in our DFT code (16 atoms): 79 s on 8 vCPUs (AMD EPYC).", "HSE06 single point of a reference in our DFT code, 2 runs (1 atoms): 12 to 24 s each on 8 vCPUs (AMD EPYC).", "r²SCAN single point, with a search for lower states, in our DFT code, 2 runs (64 atoms): 20 to 24 s each on 8 vCPUs (AMD EPYC).", "r²SCAN single point of a reference in our DFT code, 2 runs (1 atoms): 3 to 5 s each on 8 vCPUs (AMD EPYC)."]}